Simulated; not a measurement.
{"series": "B on Ga in GaAs", "what_changes": "the dopant's concentration, and with it the shape of its ordered array", "about": "These values are gathered from the members' own records, and the series may have further members that aren't given here. A pair of members is compared in the methods that have both. The methods disagree on it if two put it in opposite orders, each by more than any stated margin, and it's otherwise too close to tell if one is within that margin. Signs are counted likewise. A percentage is null where the mean size is within the margin. Agreement between methods doesn't show that they're right.", "quantities": [{"quantity": "free electrons for each dopant, with holes negative", "methods_and_checks": ["Plane-wave PAW calculations in VASP 6.6.1 (our patched build) of ordered supercells with the undoped lattice, on r²SCAN's structures (with rVV10 in a layered host), with no spin–orbit coupling. Our own script unfolds their bands onto the host's."], "members": [{"member": "1.56% of the Ga sites (3.4×10²⁰ cm⁻³)", "r²SCAN": 0.0, "TASK": 0.0, "LAK": 0.0}, {"member": "3.12% of the Ga sites (6.9×10²⁰ cm⁻³)", "HSE06": 0.0, "r²SCAN": 0.0, "TASK": 0.0, "LAK": 0.0}, {"member": "6.25% of the Ga sites (1.4×10²¹ cm⁻³)", "HSE06": 0.0, "r²SCAN": 0.0, "TASK": 0.0, "LAK": 0.0}], "agreement": {"margin": 0.15, "all methods": {"on_each_member's_sign": {"agree": 0, "disagree": 0, "too_close_to_tell": 3}, "on_each_pair's_order": {"agree": 0, "disagree": 0, "too_close_to_tell": 3}}, "TASK against r²SCAN": {"on_each_member's_sign": {"agree": 0, "disagree": 0, "too_close_to_tell": 3}, "on_each_pair's_order": {"agree": 0, "disagree": 0, "too_close_to_tell": 3}, "mean_difference": 0.0, "mean_absolute_difference_as_percent_of_the_mean_size": null, "mean_absolute_difference_in_changes_between_members_as_percent_of_their_mean_size": null}, "LAK against r²SCAN": {"on_each_member's_sign": {"agree": 0, "disagree": 0, "too_close_to_tell": 3}, "on_each_pair's_order": {"agree": 0, "disagree": 0, "too_close_to_tell": 3}, "mean_difference": 0.0, "mean_absolute_difference_as_percent_of_the_mean_size": null, "mean_absolute_difference_in_changes_between_members_as_percent_of_their_mean_size": null}, "HSE06 against r²SCAN": {"on_each_member's_sign": {"agree": 0, "disagree": 0, "too_close_to_tell": 2}, "on_each_pair's_order": {"agree": 0, "disagree": 0, "too_close_to_tell": 1}, "mean_difference": 0.0, "mean_absolute_difference_as_percent_of_the_mean_size": null, "mean_absolute_difference_in_changes_between_members_as_percent_of_their_mean_size": null}}}, {"quantity": "the gap between the cell's own filled and empty bands, at the undoped lattice, in eV", "methods_and_checks": ["Plane-wave PAW calculations in VASP 6.6.1 (our patched build) of ordered supercells with the undoped lattice, on r²SCAN's structures (with rVV10 in a layered host), with no spin–orbit coupling. Our own script unfolds their bands onto the host's. It's over the k-points that were run, and counts the dopant's own bands. It's negative where they overlap, and isn't given where the carriers are clearly free or a band is partly filled. "], "members": [{"member": "1.56% of the Ga sites (3.4×10²⁰ cm⁻³)", "r²SCAN": 0.871, "TASK": 1.459, "LAK": 1.338}, {"member": "3.12% of the Ga sites (6.9×10²⁰ cm⁻³)", "HSE06": 1.196, "r²SCAN": 0.82, "TASK": 1.393, "LAK": 1.266}, {"member": "6.25% of the Ga sites (1.4×10²¹ cm⁻³)", "HSE06": 1.147, "r²SCAN": 0.774, "TASK": 1.342, "LAK": 1.223}], "agreement": {"margin": 0.01, "all methods": {"on_each_member's_sign": {"agree": 3, "disagree": 0}, "on_each_pair's_order": {"agree": 3, "disagree": 0}}, "TASK against r²SCAN": {"on_each_member's_sign": {"agree": 3, "disagree": 0}, "on_each_pair's_order": {"agree": 3, "disagree": 0}, "mean_difference": 0.576, "mean_absolute_difference_as_percent_of_the_mean_size": 70.1, "mean_absolute_difference_in_changes_between_members_as_percent_of_their_mean_size": 20.6}, "LAK against r²SCAN": {"on_each_member's_sign": {"agree": 3, "disagree": 0}, "on_each_pair's_order": {"agree": 3, "disagree": 0}, "mean_difference": 0.454, "mean_absolute_difference_as_percent_of_the_mean_size": 55.3, "mean_absolute_difference_in_changes_between_members_as_percent_of_their_mean_size": 21.6}, "HSE06 against r²SCAN": {"on_each_member's_sign": {"agree": 2, "disagree": 0}, "on_each_pair's_order": {"agree": 1, "disagree": 0}, "mean_difference": 0.374, "mean_absolute_difference_as_percent_of_the_mean_size": 47.0, "mean_absolute_difference_in_changes_between_members_as_percent_of_their_mean_size": 6.5}}}, {"quantity": "the change in the gap between the host's band edges, at the undoped lattice, in eV", "methods_and_checks": ["Plane-wave PAW calculations in VASP 6.6.1 (our patched build) of ordered supercells with the undoped lattice, on r²SCAN's structures (with rVV10 in a layered host), with no spin–orbit coupling. Our own script unfolds their bands onto the host's. None of these functionals has the carriers' dynamical screening, which narrows a real doped crystal's gap, and only the hybrid has part of their exchange. The gap's narrowing by carriers missed our check: for Si in β-Ga₂O₃ and Zn in GaAs, HSE06 gave only about 12% of that inferred from measurements, and the meta-GGAs about 5%. For 11 isovalent dopants in tetrahedral hosts and In₂O₃, HSE06's change of gap, with the lattice free, always had the measured sign, and a median error of 0.02 eV, or 18% (15 to 34% in the meta-GGAs). It missed our check on the differences between one host's dopants. The array's shape matters. For 147 dopants in two shapes of cell, scaled to one concentration, r²SCAN's change of gap differed by a median of 0.012 eV (28% of it), and for one in ten by over 0.04 eV, or more than its own size. The edges are the host's own, at Γ and at Γ, and each is the mean of any states that the dopant splits, at one k-point of the cell. Its own states, a split-off one or another valley may lie further into the gap."], "members": [{"member": "1.56% of the Ga sites (3.4×10²⁰ cm⁻³)", "r²SCAN": -0.055, "TASK": -0.082, "LAK": -0.078}, {"member": "3.12% of the Ga sites (6.9×10²⁰ cm⁻³)", "HSE06": -0.107, "r²SCAN": -0.106, "TASK": -0.156, "LAK": -0.148}, {"member": "6.25% of the Ga sites (1.4×10²¹ cm⁻³)", "HSE06": -0.153, "r²SCAN": -0.151, "TASK": -0.195, "LAK": -0.181}], "agreement": {"margin": 0.01, "all methods": {"on_each_member's_sign": {"agree": 3, "disagree": 0}, "on_each_pair's_order": {"agree": 3, "disagree": 0}}, "TASK against r²SCAN": {"on_each_member's_sign": {"agree": 3, "disagree": 0}, "on_each_pair's_order": {"agree": 3, "disagree": 0}, "mean_difference": -0.0403, "mean_absolute_difference_as_percent_of_the_mean_size": 38.8, "mean_absolute_difference_in_changes_between_members_as_percent_of_their_mean_size": 24.0}, "LAK against r²SCAN": {"on_each_member's_sign": {"agree": 3, "disagree": 0}, "on_each_pair's_order": {"agree": 3, "disagree": 0}, "mean_difference": -0.0317, "mean_absolute_difference_as_percent_of_the_mean_size": 30.4, "mean_absolute_difference_in_changes_between_members_as_percent_of_their_mean_size": 19.8}, "HSE06 against r²SCAN": {"on_each_member's_sign": {"agree": 2, "disagree": 0}, "on_each_pair's_order": {"agree": 1, "disagree": 0}, "mean_difference": -0.0015, "mean_absolute_difference_as_percent_of_the_mean_size": 1.2, "mean_absolute_difference_in_changes_between_members_as_percent_of_their_mean_size": 2.2}}}, {"quantity": "the change in the gap once the lattice is free, in eV", "methods_and_checks": ["Plane-wave PAW calculations in VASP 6.6.1 (our patched build) of ordered supercells with the undoped lattice, on r²SCAN's structures (with rVV10 in a layered host), with no spin–orbit coupling. Our own script unfolds their bands onto the host's. None of these functionals has the carriers' dynamical screening, which narrows a real doped crystal's gap, and only the hybrid has part of their exchange. The gap's narrowing by carriers missed our check: for Si in β-Ga₂O₃ and Zn in GaAs, HSE06 gave only about 12% of that inferred from measurements, and the meta-GGAs about 5%. For 11 isovalent dopants in tetrahedral hosts and In₂O₃, HSE06's change of gap, with the lattice free, always had the measured sign, and a median error of 0.02 eV, or 18% (15 to 34% in the meta-GGAs). It missed our check on the differences between one host's dopants. The array's shape matters. For 147 dopants in two shapes of cell, scaled to one concentration, r²SCAN's change of gap differed by a median of 0.012 eV (28% of it), and for one in ten by over 0.04 eV, or more than its own size. The edges are the host's own, at Γ and at Γ, and each is the mean of any states that the dopant splits, at one k-point of the cell. Its own states, a split-off one or another valley may lie further into the gap. To that is added the undoped host's change of gap, in r²SCAN, under the strain that would free the doped cell."], "members": [{"member": "1.56% of the Ga sites (3.4×10²⁰ cm⁻³)", "r²SCAN": 0.003, "TASK": -0.024, "LAK": -0.02}, {"member": "3.12% of the Ga sites (6.9×10²⁰ cm⁻³)", "HSE06": 0.008, "r²SCAN": 0.009, "TASK": -0.041, "LAK": -0.032}, {"member": "6.25% of the Ga sites (1.4×10²¹ cm⁻³)", "HSE06": 0.078, "r²SCAN": 0.08, "TASK": 0.036, "LAK": 0.05}], "agreement": {"margin": 0.01, "all methods": {"on_each_member's_sign": {"agree": 1, "disagree": 0, "too_close_to_tell": 2}, "on_each_pair's_order": {"agree": 2, "disagree": 0, "too_close_to_tell": 1}}, "TASK against r²SCAN": {"on_each_member's_sign": {"agree": 1, "disagree": 0, "too_close_to_tell": 2}, "on_each_pair's_order": {"agree": 2, "disagree": 0, "too_close_to_tell": 1}, "mean_difference": -0.0403, "mean_absolute_difference_as_percent_of_the_mean_size": 131.5, "mean_absolute_difference_in_changes_between_members_as_percent_of_their_mean_size": 29.9}, "LAK against r²SCAN": {"on_each_member's_sign": {"agree": 1, "disagree": 0, "too_close_to_tell": 2}, "on_each_pair's_order": {"agree": 2, "disagree": 0, "too_close_to_tell": 1}, "mean_difference": -0.0313, "mean_absolute_difference_as_percent_of_the_mean_size": 102.2, "mean_absolute_difference_in_changes_between_members_as_percent_of_their_mean_size": 23.4}, "HSE06 against r²SCAN": {"on_each_member's_sign": {"agree": 1, "disagree": 0, "too_close_to_tell": 1}, "on_each_pair's_order": {"agree": 1, "disagree": 0}, "mean_difference": -0.0015, "mean_absolute_difference_as_percent_of_the_mean_size": 3.4, "mean_absolute_difference_in_changes_between_members_as_percent_of_their_mean_size": 1.4}}}, {"quantity": "the lattice's mean linear strain over the dopants' density, in Å³", "methods_and_checks": ["r²SCAN in VASP 6.6.1 (our patched build): the stress of an ordered supercell, relaxed at the undoped lattice, over the host's stiffness. Against measured lattices, for 17 dopants in Si, Ge, diamond, GaAs, GaSb and two oxides, the median error in the strain over the dopants' density was 0.25 Å³, or 9%, with every sign right, which passed our check. In those oxides, Nb's in SrTiO₃ was 1% too large, and Sn's in In₂O₃ 37% too small. It has no layered host."], "members": [{"member": "1.56% of the Ga sites (3.4×10²⁰ cm⁻³)", "r²SCAN": -7.04}, {"member": "3.12% of the Ga sites (6.9×10²⁰ cm⁻³)", "r²SCAN": -7.0}, {"member": "6.25% of the Ga sites (1.4×10²¹ cm⁻³)", "r²SCAN": -7.01}]}]}